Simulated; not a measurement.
{"fragment": "Hf(N(CH3)2)Cp", "formula": "HfC7H11N", "abbreviations": {"Cp": "cyclopentadienyl, C5H5"}, "face": "HfSi(210)", "about": "Part of a network of reactions for the thermal atomic layer deposition of HfSi on itself. The slab was cut from the crystal at rev-vdW-DF2's lattice (a = 6.878, b = 3.778, c = 5.234 Å), and is 6.0 Å thick, with its lowest 42% of atoms held and Si outermost. In rev-vdW-DF2 it had the lowest surface energy of 39 endings of 9 low-index faces that aren't polar, each in its smallest cell, at chemical potentials midway between those of the film's equilibria with its two neighbouring solids. In rev-vdW-DF2's tests of this slab with Cl, CO and an adatom, a finer k-mesh than the energies' moved an energy of adsorption by up to 0.004 eV (0.2%), a wider cell (where the site was the same) by 0.009 eV (0.5%), and more held layers by 0.07 eV (4.1%), where the percentages are of those energies' mean size.", "method": "Plane-wave PAW DFT. rev-vdW-DF2 made the structures and vibrations, from starts that learned potentials proposed, and r²SCAN+rVV10, optB88-vdW and RPBE are single points on those structures. optB88-vdW is close kin to rev-vdW-DF2, so their agreement shows little, and RPBE has no dispersion, so it binds large fragments too weakly. A star marks what is adsorbed. Each fragment is alone in its cell on a clean face, where a film that grows is crowded and rough. Energies are electronic, with no zero-point energy unless they say so. The slab is Hf24Si24, with its lowest 20 atoms held, in a cell of 1.07 nm² by 25 Å, with a dipole correction. Its k-mesh is 2×2 shifted for structures and 3×3 for energies, which are extrapolated from a Gaussian smearing of 0.2 eV. Each energy had a search for lower electronic states. rev-vdW-DF2's also tested for a magnet, and the other methods have spin only where it found one. Free molecules and solids were relaxed in rev-vdW-DF2 too, in cells and meshes of their own, and each method has one cutoff for them and the slab. Atoms count as bonded within 1.22 times the sum of their covalent radii plus 0.1 Å, and hollows of different stacking aren't told apart. Wavenumbers are with the slab held still, so by the reduced mass the stretch of a bond to one of its atoms is too low, by up to about half where that atom is much the lighter.", "search": "The learned potential PET-MAD relaxed 112 starts, which were made by docking it at random sites. It then tried 96 changes to the lowest. Another learned potential relaxed 144 more starts. DFT relaxed 3 of the proposed structures.", "known_errors": ["Against 9 binding energies of H, O and small molecules on Ru, Rh and Ir, derived from measurements, the mean absolute error was 0.33 eV (29% of the mean size) in rev-vdW-DF2, 0.49 (43%) in r²SCAN+rVV10, 0.33 (29%) in optB88-vdW and 0.29 (25%) in RPBE. In rev-vdW-DF2, all of them were too strong. RPBE's error is mostly that of NH₃ and two alkanes, which it binds too weakly or not at all. In rev-vdW-DF2, 7 differences between them of over 0.2 eV (0.61 on average) were 25% off, and 100% had the right sign. So rev-vdW-DF2 missed our pass mark (0.2 eV and 25%, with differences under 50% off and 85% right in sign). Trends between faces are barely tested. No measured case had a halogen, a precursor or a large ligand, or was on Mo or a compound.", "In all 26 whole reactions that were checked against tabulated enthalpies (of metal halides, carbonyls and RuO₄), all four methods put the way from the gaseous precursor to the film too far uphill, by a mean 1.6 to 1.9 eV a molecule (47% to 57% of the mean size). Their spread doesn't show this error, and how it's shared among the steps is unknown.", "A random 75 early fragments were searched again, about three times as hard and from another seed. In rev-vdW-DF2 that found a state over 0.1 eV lower (3% of a mean formation energy) in 6 of them, by at most 0.8 eV. The larger ones among them had had about 50 to 65 starts on PET-MAD, where later ones have 112."], "first_starts_that_became_something_else_on_PET-MAD": {"HfH(cyclo[CCHCHCHCH])(N(CH3)2)*": 6}, "formation_energy_eV": {"reaction": "Hf(solid) + 7 CH4(g) + NH3(g) → Hf(N(CH3)2)(Cp)* + 10 H2(g)", "rev-vdW-DF2": 4.35, "r²SCAN+rVV10": 5.08, "optB88-vdW": 4.24, "RPBE": 6.92, "range": "2.68 eV, 52% of their mean size (0.84 eV without RPBE)", "signs": "agree"}, "in_rev-vdW-DF2": {"bonded": "Hf to 4 Hf and 2 Si; N to 1 Hf", "bonds_to_the_slab_Å": {"Hf1–Si(s)": [2.58, 2.79], "Hf1–Hf(s)": [3.1, 3.32, 3.46, 3.79], "N6–Hf(s)": [2.33]}, "own_bonds_Å": {"Hf1–N6": 2.22, "C2–N6": 1.48, "N6–C7": 1.48, "Hf1–C11": 2.5, "Hf1–C13": 2.49, "C11–C13": 1.43, "Hf1–C15": 2.52, "C13–C15": 1.43, "Hf1–C17": 2.51, "C15–C17": 1.41, "Hf1–C19": 2.51, "C11–C19": 1.42, "C17–C19": 1.43}, "bader_charge_e": 0.25, "bader_charges_e": {"Hf1": 1.53, "C2": 0.29, "N6": -1.21, "C7": 0.29, "C11": -0.15, "C13": -0.25, "C15": -0.15, "C17": -0.16, "C19": -0.15}, "work_function_eV": {"clean": 4.4, "with_it": 3.48}, "d_band_centre_of_the_bonded_atoms_when_clean_eV": 1.42, "largest_move_of_a_slab_atom_Å": 0.32, "wavenumbers_cm-1": "39 60 66 85 89 105 124 136 162 230 244 258 267 277 280 318 393 489 591 596 770 776 813 824 835 870 881 922 946 995 1007 1031 1047 1063 1080 1104 1115 1189 1221 1334 1352 1377 1403 1404 1410 1418 1425 1434 1446 2860 2882 2903 2912 2933 2977 3003 3121 3130 3135 3149", "poses_and_their_eV_above_it_on_the_structures_mesh": [["Hf to 4 Hf and 2 Si; N to 1 Hf", 0.0], ["Hf to 3 Hf and 2 Si; N to 1 Hf; C to 1 Hf", 0.02], ["Hf to 2 Hf and 3 Si; N to 1 Hf", 0.37]], "structure_Å": "Hf1 0.00 0.00 1.55; C2 0.92 -2.87 2.72; H3 0.06 -3.29 2.19; H4 1.72 -3.63 2.75; H5 0.62 -2.64 3.76; N6 1.41 -1.64 2.04; C7 2.55 -1.15 2.84; H8 3.44 -1.80 2.72; H9 2.85 -0.14 2.54; H10 2.29 -1.14 3.92; C11 0.18 1.85 3.22; H12 1.06 2.48 3.21; C13 -1.01 2.08 2.46; H14 -1.26 3.04 1.96; C15 -1.94 1.04 2.77; H16 -2.95 0.96 2.37; C17 -1.32 0.15 3.68; H18 -1.76 -0.75 4.09; C19 -0.01 0.66 3.97; H20 0.71 0.21 4.64; Si(s) -0.24 0.07 -1.02; Hf(s) -2.92 0.13 -0.87; Hf(s) 2.15 1.30 -0.84; Hf(s) -0.78 2.60 -0.36; Hf(s) 1.58 -1.95 -0.26; Si(s) -1.22 -2.00 0.04"}, "run_times": ["a search for a fragment's poses with the learned potential PET-MAD (68 atoms): 562 s on 16 vCPUs (AMD EPYC).", "relaxations with a learned potential, and not DFT (68 atoms): 38 s on one shared H100.", "rev-vdW-DF2 relaxation of a slab, 4 runs (48 to 68 atoms): 69 to 194 s each on 16 vCPUs (AMD EPYC, Intel Xeon).", "rev-vdW-DF2 single point on a slab, with a search for lower electronic states, 4 runs (48 to 68 atoms): 46 to 480 s each on 16 vCPUs (AMD EPYC, Intel Xeon).", "r²SCAN+rVV10 single point on a slab, with a search for lower electronic states, 2 runs (48 to 68 atoms): 94 to 157 s each on 16 vCPUs (AMD EPYC).", "optB88-vdW single point on a slab, with a search for lower electronic states, 2 runs (48 to 68 atoms): 55 to 79 s each on 16 vCPUs (AMD EPYC, Intel Xeon).", "RPBE single point on a slab, with a search for lower electronic states, 2 runs (48 to 68 atoms): 33 to 84 s each on 16 vCPUs (AMD EPYC, Intel Xeon).", "rev-vdW-DF2 force constants of an adsorbate by finite differences in the DFT code, 4 runs (68 atoms): 332 to 552 s each on 16 vCPUs (AMD EPYC, Intel Xeon)."]}